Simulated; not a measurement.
{"formula": "Nb2CoIr5", "space_group": "Amm2", "property": "electric field gradients and quadrupole couplings", "method": {"name": "r²SCAN", "program": "dft", "known_error": "These runs use the DFT code's usual PAW data, as the ground state did."}, "notes": ["The gradients are for atoms at rest. Vzz is the tensor's principal value of largest size. A coupling is the size of eQVzz/h, for the isotope's tabulated quadrupole moment Q (Stone, IAEA, INDC(NDS)-0833, 2021). A site's number counts its element's sites in the structure's order.", "Spin–orbit coupling is left out, which can move the gradients at and beside Ir. In our tests it moved some heavy elements' by next to nothing, and Bi's in Bi₂Se₃ by over half.", "The gradients are those of the magnetic state, whose order, uneven filling of the orbitals or slight distortion can give a site a gradient or an asymmetry that the structure's symmetry forbids. Where it makes a site's atoms differ, the largest is given. An NQR line leaves out the hyperfine field of that order, which would split it.", "The remaining notes are on the crystal's structure and ground state.", "r²SCAN puts the magnetic metals Cr, Fe and Co too low in energy beside many of their compounds, so one that has been made can seem unstable, most of all where that element is among its competing phases.", "r²SCAN can give a metal moments that are too large, or that the real one lacks, and can choose the wrong order."], "caution": "Some of these results are doubtful; see the notes after them.", "structure": {"cell": {"a": 4.417, "b": 5.518, "c": 9.52}, "sites": [["Nb", "2a", 0, 0, 0], ["Nb", "2b", 0.5, 0, 0.3342], ["Co", "2a", 0, 0, 0.5015], ["Ir", "2b", 0.5, 0, 0.8283], ["Ir", "4d", 0, 0.2448, 0.7484], ["Ir", "4e", 0.5, 0.242, 0.5805]], "relaxed_in": "r²SCAN", "starting_structure": "a calculated one from the Open Quantum Materials Database"}, "values": {"sites": {"Nb1": {"Vzz_1e21_V_per_m2": -4.72, "asymmetry": 0.85, "isotope": "93Nb", "quadrupole_coupling_size_MHz": 36.5, "highest_NQR_line_MHz": 5.72}, "Nb2": {"Vzz_1e21_V_per_m2": 2.08, "asymmetry": 0.11, "isotope": "93Nb", "quadrupole_coupling_size_MHz": 16.1, "highest_NQR_line_MHz": 2.68}, "Co": {"Vzz_1e21_V_per_m2": -2.35, "asymmetry": 0.31, "isotope": "59Co", "quadrupole_coupling_size_MHz": 23.8, "highest_NQR_line_MHz": 5.06}, "Ir1": {"Vzz_1e21_V_per_m2": -10.7, "asymmetry": 0.63, "Vzz_axis": "along a", "isotope": "191Ir", "quadrupole_coupling_size_MHz": 211, "highest_NQR_line_MHz": 112}, "Ir2": {"Vzz_1e21_V_per_m2": -11.4, "asymmetry": 0.99, "isotope": "191Ir", "quadrupole_coupling_size_MHz": 225, "highest_NQR_line_MHz": 130}, "Ir3": {"Vzz_1e21_V_per_m2": 8.94, "asymmetry": 0.89, "Vzz_axis": "towards a neighbouring Nb", "isotope": "191Ir", "quadrupole_coupling_size_MHz": 176, "highest_NQR_line_MHz": 99.1}}}, "ground_state": {"method": "r²SCAN", "program": "dft", "energy_above_hull_meV_per_atom": 8, "magnetic_order": "antiferromagnetic"}, "notes_on_the_results": {"notes": ["By Löwdin's projections in the DFT code, Ir1's d orbitals hold 7.86 electrons, and dxy + dx²−y² − (dxz + dyz)/2 − dz² is 0.00, with z along the axis of Vzz; Ir2's d orbitals hold 7.91 electrons, and dxy + dx²−y² − (dxz + dyz)/2 − dz² is +0.05, with z along the axis of Vzz; Ir3's d orbitals hold 7.91 electrons, and dxy + dx²−y² − (dxz + dyz)/2 − dz² is +0.01, with z along the axis of Vzz. These counts move charge from anions to cations, so they compare only between sites with like neighbours, and to about 0.03 electron. A positive imbalance makes Vzz more positive, but uneven p orbitals, which aren't counted, often outweigh it.", "The gradient at Ir1, Ir2 and Ir3 is less sure than the known error says.", "At Nb1, Nb2 and Co, a coarser mesh of k-points may change the gradient by up to a quarter, or by 0.04 × 10²¹ V/m² where it is small.", "Where the asymmetry is near 1, Vzz's sign and axis say little."]}, "run_times": {"this_property": ["r²SCAN single point with electric field gradients (16 atoms, 800 k-points, spin-polarised): 68 s on 16 vCPUs (AMD EPYC).", "r²SCAN single point with electric field gradients on a coarser k-mesh as a check (16 atoms, 378 k-points, spin-polarised): 99 s on 16 vCPUs (Intel Xeon).", "r²SCAN single point (16 atoms, 378 k-points, spin-polarised): 2.1 min on 16 vCPUs (AMD EPYC).", "Together these used 78 vCPU-minutes."]}}